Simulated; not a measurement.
{"formula": "Cu2MgO3", "space_group": "Pmmn", "property": "core-level shift in X-ray photoemission", "of": {"line": "Cu 2p", "reference": "copper, in space group 225"}, "method": {"name": "r²SCAN without spin–orbit coupling, with a core electron lifted to the lowest empty level on one atom in a supercell of 96 atoms, and the valence electrons relaxed (ΔSCF). Our own script subtracts the reference crystal's result", "program": "VASP 6.6.1, with our DFT code and pydefect 0.10.1 for a charged supercell's images", "known_error": "Our only tests on magnets were ten lines of Fe, Co, Ni, NiO, Co₃Sn₂S₂, CuBi₂O₄ and VN (to which r²SCAN gives moments), of which divalent Cu's lay 1.9 eV below the measured one with the electron lifted as here, and the others from 0.7 below to 0.4 above, while in ionic oxides without moments most lines were about 1 eV too high."}, "notes": ["Counted from the valence band's top, as the known error's measurements of such crystals are too, a shift tells as much of that top as of the atom's charge. Counted from the Fermi level, as most spectra are, the line would lie higher by up to that top's real distance from the conduction band. The top is r²SCAN's, whose error differs between kinds of state, so a small shift between two crystals with unlike tops may be the functional's.", "A positive shift is a higher binding energy than the reference's. The initial-state part is from the level's depth in the ground state, and the screening part is positive where the hole is screened less well than in the reference. Satellites, vibrations and surfaces are left out.", "The reference was calculated at its measured structure.", "The remaining notes are on the crystal's structure and ground state.", "r²SCAN can choose the wrong magnetic order, or give one to a crystal that really has none."], "caution": "Some of these results are doubtful; see the notes after them.", "structure": {"origin_choice": 2, "cell": {"a": 4.001, "b": 9.383, "c": 3.184}, "sites": [["Cu", "4e", 0.25, 0.5868, 0.1646], ["Mg", "2a", 0.25, 0.25, 0.3815], ["O", "2b", 0.25, 0.75, 0.5233], ["O", "4e", 0.25, 0.097, 0.8897]], "relaxed_in": "r²SCAN", "starting_structure": "a measured one from the Crystallography Open Database"}, "values": {"binding_energy_from_the_valence_band_top_eV": 931.2, "binding_energy_shift_eV": -1.5, "initial_state_part_eV": -0.6, "screening_part_eV": -0.9, "counted_from": "the valence band's top", "reference_counted_from": "the Fermi level"}, "ground_state": {"method": "r²SCAN", "program": "our DFT code", "energy_above_hull_meV_per_atom": 35, "magnetic_order": "antiferromagnetic"}, "notes_on_the_results": {"notes": ["Divalent Cu's line probably comes out about 2 eV too low, so even the shift's sign may be wrong.", "The spins were started in the crystal's antiferromagnetic order. The reference, copper, is calculated with no moments allowed, so any shift includes what the moments themselves do. The calculated moment on Cu, if it is real, would split the line into a multiplet. That is left out, since the level is averaged over both spins, so a spectrum's tallest peak may lie elsewhere. The hole changes its atom's valence moment from 0.6 to 0.0 μB. A real line then has satellites, and this is the energy of its best screened part.", "In r²SCAN, whose gaps are usually too narrow, the hole pulls an empty level down to the valence band, and electrons fall into it. That makes the energy less sure than usual. With the core electron taken out, the supercell's charge then spreads through that band, and a point charge's correction for its periodic images doesn't apply. So the energy is a neutral supercell's, in which the core electron stays, and which has no such correction. That stands for photoemission with the lowered level filled, since taking an electron from the valence band's top, far from the hole, costs nothing on this scale. If a real hole pulls such a level down too, its line has satellites, and this is the energy of its best screened part.", "The level's depth is from the crystal's own cell, and the screening part from two runs of the supercell with the same settings, with the hole and without. There the hole's atom is a species of its own, and the others may have softer PAW files. The neutral supercell was run beside a charged one, and is taken since its energy is lower than that one's with the correction. Its valence band's top is placed by a further run of the crystal's own cell, with the other atoms' PAW files.", "The remaining notes are on the crystal's structure and ground state.", "Without a U, the gap in r²SCAN of a compound with moments on an open d shell can be several times too narrow."]}, "run_times": {"this_property": ["Our DFT code, PBEsol+U DFPT permittivity and Born charges with their ground state (24 atoms, 80 k-points, 640-point k-mesh for the field's response in a reduced basis, spin-polarised): 7.9 min on 32 vCPUs (AMD EPYC).", "pydefect, image-charge correction: 2 s on 4 vCPUs (AMD EPYC).", "Its runs, timed or not, include those on its reference."]}}